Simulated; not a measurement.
{"formula": "BaSrMgAsP", "space_group": "Cmc2_1", "property": "effective masses", "method": {"name": "r²SCAN+rVV10 without spin–orbit coupling or phonons, as the bare bands' conductivity masses, averaged over each edge's carriers at 300 K", "program": "The DFT code and BoltzTraP2 26.3.1", "known_error": "In our tests against HSE06 with spin–orbit coupling, r²SCAN's mean masses were 8% off for the electrons of 12 semiconductors and 13% off for the holes of nine, which were mostly too light."}, "notes": ["A carrier's mass is the harmonic mean over directions.", "The distance to the next band is the least at one k-point, among the states within 0.1 eV of the edge.", "Coordinates of k are in the reciprocal axes of the conventional cell.", "The remaining notes are on the crystal's structure and ground state.", "The gap in r²SCAN+rVV10 is typically 20 to 30% too narrow, by our tests."], "values": {"electron_mass_mₑ": 0.51, "electron_masses_by_direction_mₑ": {"along a": 0.26, "along b": 0.95, "along c": 1.0}, "electron_density_of_states_mass_mₑ": 0.62, "effective_density_of_conduction_states_at_300_K_per_cm3": 1.2e+19, "conduction_bottom_at": "zone-boundary point k = (0, 1, 0)", "distance_to_the_next_conduction_band_eV": 0.55, "hole_mass_mₑ": 0.72, "hole_masses_by_direction_mₑ": {"along a": 0.32, "along c": 1.8, "along b": 2.0}, "hole_density_of_states_mass_mₑ": 0.93, "effective_density_of_valence_states_at_300_K_per_cm3": 2.2e+19, "valence_top_at": "Γ", "distance_to_the_next_valence_band_eV": 0.18}, "structure": {"cell": {"a": 4.392, "b": 16.249, "c": 8.208}, "sites": [["Ba", "4a", 0, 0.0529, 0], ["Sr", "4a", 0, 0.2043, 0.3456], ["Mg", "4a", 0, 0.4018, 0.1406], ["As", "4a", 0, 0.4423, 0.8102], ["P", "4a", 0, 0.1774, 0.708]], "relaxed_in": "r²SCAN+rVV10", "starting_structure": "a calculated one from the Open Quantum Materials Database"}, "ground_state": {"method": "r²SCAN+rVV10", "program": "dft", "energy_above_hull_meV_per_atom": 46, "magnetic_order": "none"}, "run_times": {"this_property": ["r²SCAN+rVV10 single point with band energies (10 atoms, 40 k-points, bands at 45 k-points): 26 s on 4 vCPUs (AMD EPYC).", "r²SCAN+rVV10 single point with band energies, 5 runs (10 atoms, 40 k-points): from 16 s (bands at 255 k-points) to 21 s (bands at 320 k-points) on 16 vCPUs (AMD EPYC), summing to 94 s.", "BoltzTraP2, band interpolation and Boltzmann transport (10 atoms, 5 bands, 679 irreducible k-points): 16 s on 4 vCPUs (AMD EPYC).", "Together these used 28 vCPU-minutes."]}}